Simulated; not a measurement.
{"fragment": "N2H4", "formula": "H4N2", "covered_by": "(MeCp)*, 2 in the cell, or 1.2 a nm²", "abbreviations": {"MeCp": "methylcyclopentadienyl, C6H7"}, "face": "Ir(111)", "about": "Part of a network of reactions for the thermal atomic layer deposition of Ir on itself. The slab was cut from the crystal at rev-vdW-DF2's lattice (a = 3.859 Å), and is 11.1 Å thick, with its lowest 67% of atoms held. In rev-vdW-DF2's tests of this slab with Cl, CO and an adatom, a finer k-mesh than the energies' moved an energy of adsorption by up to 0.02 eV (1.0%), a wider cell (where the site was the same) by 0.05 eV (2.3%), and more held layers by 0.06 eV (2.9%), where the percentages are of those energies' mean size.", "method": "Plane-wave PAW DFT in our DFT code. rev-vdW-DF2 made the structures and vibrations, from starts that learned potentials proposed, and r²SCAN+rVV10, optB88-vdW and RPBE are single points on those structures. optB88-vdW is close kin to rev-vdW-DF2, so their agreement shows little. RPBE has no dispersion, so it binds large fragments too weakly, to the slab and to each other. A star marks what is adsorbed. Energies are electronic, with no zero-point energy unless they say so. PET-MAD ran with D3 dispersion. The slab is Ir150, with its lowest 100 atoms held, in a cell of 1.61 nm² by 27.5 Å, with a dipole correction. Its k-mesh is 2×2 shifted for structures and 3×3 shifted for energies, which are extrapolated from a Gaussian smearing of 0.2 eV. Each energy had a search for lower electronic states. rev-vdW-DF2's also tested for a magnet, and the other methods have spin only where it found one. In a bond or a structure the slab's atoms are marked (s) and the layer's (l), and z is from the slab's highest atom under the layer alone. Atoms count as bonded within 1.22 times the sum of their covalent radii plus 0.1 Å, and hollows of different stacking aren't told apart. Wavenumbers are with the slab held still, so by the reduced mass the stretch of a bond to one of its atoms is too low, by up to about half where that atom is much the lighter. The layer is held still too, so the stretch of a heavy atom's bond to one of its light atoms can be several times too low. The layer's copies are spectators, and whatever the equation names is added to them. Every structure has that same count, which stay whole on the slab but are arranged anew, and its energy is taken against the layer alone, as its own search arranged it, which needn't be the lowest way. What is added can squeeze the spectators into the rest of a small cell, which can cost more than on a wide face at this coverage. Only a metal atom that is added, bare or in a complex, may bond to spectators, and not if one of its ligands is their like. Any other bond to one counts as another species, and so as another step. Whether such a layer would form, or last at a process's temperature, isn't tested here.", "the_layer_alone_in_rev-vdW-DF2": {"copies_by_their_bonds": {"C to 1 Ir (×5)": 2}}, "known_errors": ["Against 9 binding energies of H, O and small molecules on Ru, Rh and Ir, derived from measurements, the mean absolute error was 0.33 eV (29% of the mean size) in rev-vdW-DF2, 0.49 (43%) in r²SCAN+rVV10, 0.33 (29%) in optB88-vdW and 0.29 (25%) in RPBE. In rev-vdW-DF2, all of them were too strong. RPBE's error is mostly that of NH₃ and two alkanes, which it binds too weakly or not at all. In rev-vdW-DF2, 7 differences between them of over 0.2 eV (0.61 on average) were 25% off, and 100% had the right sign. So rev-vdW-DF2 missed our pass mark (0.2 eV and 25%, with differences under 50% off and 85% right in sign). Trends between faces are barely tested. No measured case had a halogen, a precursor or a large ligand, or was on Mo or a compound.", "That check is of clean faces. Among spectators only two values were checked, water's binding among O on Ru and CO's barrier to burning among O on Rh (with 0.44 of a layer, against the measured 0.5), and the mean absolute error was 0.18 eV (20% of the mean size) in rev-vdW-DF2, 0.33 (37%) in r²SCAN+rVV10, 0.18 (21%) in optB88-vdW and 0.27 (30%) in RPBE. These are too few for a pass.", "A lower arrangement may exist. A fragment that is no step's reactant has seldom had such a start.", "Of 161 random states and tops on covered faces, a search twice as long from another seed found one lower by over 0.1 eV for 29 (18%), by 1.12 eV at most, and only a higher one for 25. It found one for 1 of the 2 that had none.", "In 14 random cases with no spin in the narrower cells, VASP's r²SCAN+rVV10 gave the saddles' heights over their two ends within 0.008 eV of this program's on average (1.0% of their mean size), and 0.04 eV at worst."], "search": "The learned potential PET-MAD relaxed 73 starts, and then 32 changes to the lowest. Another learned potential relaxed the lowest again. DFT relaxed 4 of the proposed structures.", "reaction": "N2H4(g) → N2H4*", "its_energy_eV": {"covered": {"rev-vdW-DF2": -1.42, "r²SCAN+rVV10": -1.63, "optB88-vdW": -1.41, "RPBE": -0.65, "range": "0.98 eV, 77% of their mean size (0.22 eV without RPBE)", "signs": "agree"}, "clean": {"rev-vdW-DF2": -1.73, "r²SCAN+rVV10": -1.99, "optB88-vdW": -1.65, "RPBE": -0.74}}, "rise_from_the_clean_face_eV": {"rev-vdW-DF2": 0.3, "r²SCAN+rVV10": 0.36, "optB88-vdW": 0.24, "RPBE": 0.09, "range": "0.27 eV, 109% of their mean size (0.12 eV without RPBE)", "signs": "agree"}, "in_rev-vdW-DF2": {"bonded": "N to 1 Ir", "bonded_on_the_clean_face": "N to 1 Ir (×2)", "bonds_to_the_slab_Å": {"N1–Ir(s)": [2.14]}, "own_bonds_Å": {"N1–H2": 1.03, "N1–H3": 1.03, "N1–N4": 1.45, "N4–H5": 1.03, "N4–H6": 1.03}, "bader_charge_e": 0.21, "bader_charges_e": {"N1": -0.65, "H2": 0.39, "H3": 0.4, "N4": -0.64, "H5": 0.36, "H6": 0.36}, "work_function_eV": {"the_layer_alone": 4.43, "with_it": 4.21}, "wavenumbers_cm-1": "35 94 119 239 288 436 625 899 1086 1101 1193 1420 1557 1609 3239 3303 3309 3377", "to_the_nearest_spectators_Å": ["H6–H(l) 3.68", "H6–H(l) 3.97"], "structure_Å": "N1 0.00 0.00 2.03; H2 -0.98 0.05 2.32; H3 0.34 -0.93 2.30; N4 0.74 0.98 2.81; H5 1.71 0.89 2.49; H6 0.44 1.89 2.43; Ir(s) 0.01 0.05 -0.11; H(l) -3.02 3.13 2.49; H(l) 0.69 5.86 2.40"}, "notes": ["Some of the clean face's values are from a cell of another width."], "run_times": ["a search for a fragment's layers with the learned potential PET-MAD (241 atoms): 2,875 s on 16 vCPUs (AMD EPYC).", "anneals by molecular dynamics, and relaxations with a learned potential, and not DFT (176 atoms): 143 s on one shared H100.", "relaxations with a learned potential, and not DFT, 2 runs (176 to 182 atoms): 1 to 2 s each on one shared H100.", "rev-vdW-DF2 relaxation of a slab in our DFT code, 8 runs (176 to 182 atoms): 231 to 1,465 s each on 16 vCPUs (AMD EPYC, Intel Xeon).", "a run of our DFT code that needed more memory, 3 runs (176 to 182 atoms): 239 to 403 s each on 16 vCPUs (AMD EPYC, Intel Xeon).", "rev-vdW-DF2 single point on a slab in our DFT code, with a search for lower electronic states, 3 runs (176 to 182 atoms): 678 to 2,517 s each on 32 vCPUs (AMD EPYC, Intel Xeon).", "a search for a fragment's poses with the learned potential PET-MAD (156 atoms): 227 s on 16 vCPUs (AMD EPYC).", "a search for a fragment's poses among spectators with the learned potential PET-MAD (182 atoms): 710 s on 16 vCPUs (AMD EPYC).", "r²SCAN+rVV10 single point on a slab in our DFT code, with a search for lower electronic states, 2 runs (176 to 182 atoms): 630 to 708 s each on 16 vCPUs (AMD EPYC).", "optB88-vdW single point on a slab in our DFT code, with a search for lower electronic states, 2 runs (176 to 182 atoms): 334 to 413 s each on 16 vCPUs (Intel Xeon).", "RPBE single point on a slab in our DFT code, with a search for lower electronic states, 2 runs (176 to 182 atoms): 196 to 202 s each on 16 vCPUs (AMD EPYC).", "rev-vdW-DF2 single point on a slab in our DFT code, with a search for lower electronic states (176 atoms): 246 s on 16 vCPUs (AMD EPYC).", "rev-vdW-DF2 force constants of an adsorbate by finite differences in our DFT code (182 atoms): 2,860 s on 16 vCPUs (Intel Xeon)."]}